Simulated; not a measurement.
{"formula": "KF", "space_group": "Fm-3m", "property": "relaxed structure and ground state", "method": {"name": "rVV10", "program": "VASP 6.6.1", "in_general": "The crystal is relaxed with density functional theory in VASP, a plane-wave PAW code, using rVV10, a nonlocal van der Waals functional, with spin. DFT starts from a learned potential's guess (PET-MAD or PET-OMat) where that lies near the starting structure, and from the starting structure too where the guess goes far. A few collinear magnetic orders are tried wherever a moment survives, and the relaxation keeps the starting symmetry unless such an order lowers it. All this is at 0 K, for perfectly ordered crystals, without zero-point energy, spin–orbit coupling or a Hubbard U. VASP gives the energies, forces and stresses, and our own optimiser moves the atoms and the cell, with the stress corrected for the finite cutoff."}, "structure": {"cell": {"a": 5.312}, "sites": [["K", "4a", 0, 0, 0], ["F", "4b", 0.5, 0.5, 0.5]], "relaxed_in": "rVV10", "starting_structure": "a measured one from the Crystallography Open Database", "before_relaxation": {"space_group": "Fm-3m", "cell": {"a": 5.347}, "sites": [["K", "4a", 0, 0, 0], ["F", "4b", 0.5, 0.5, 0.5]]}}, "values": {"volume_Å3_per_atom": 18.74, "density_g_per_cm3": 2.57, "formation_energy_eV_per_atom": -2.885, "band_gap_eV": 5.87, "least_direct_gap_eV": 5.87, "magnetic_order": "none"}, "measured": ["Measured at an unlisted temperature: a = 5.347 Å (Wyckoff, Crystal Structures, volume 1, 1963; COD 9008652). The relaxed volume is 1.9% smaller."], "notes_on_the_results": {"notes": ["Relaxed KF: space group Fm-3m, 2 atoms in the primitive cell, 18.74 Å³ per atom, 2.57 g/cm³", "Neighbours: K has 6 F at 2.66 Å [KF₆ octahedron]. F has 6 K at 2.66 Å. The shortest K–K distance is 3.76 Å.", "Formation energy: −2.885 eV per atom, from bcc K (space group Im-3m) and F₂ molecules.", "Magnetism: no moments survive from a start with parallel spins.", "Band gap (rVV10): 5.87 eV, direct, at Γ."]}, "run_times": {"this_calculation": ["VASP, rVV10 single point, 2 runs (2 atoms): 7 s (5×5×5 k-mesh, spin-polarised, light settings) and 9 s (8×8×8 k-mesh) on 16 vCPUs (AMD EPYC).", "The learned potential PET-OMat, finite-difference Hessian to precondition DFT's relaxation (2 atoms): 9 s on 4 vCPUs (AMD EPYC).", "VASP, rVV10 relaxation (2 atoms, 5×5×5 k-mesh, 3 steps): 15 s on 16 vCPUs (AMD EPYC).", "VASP, rVV10 single point with band energies (2 atoms, 6×6×6 k-mesh, bands at 70 k-points): 20 s on 16 vCPUs (AMD EPYC).", "Together these used 14 vCPU-minutes."]}}